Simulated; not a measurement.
{"step": "SiH2Cl2* → SiHCl2* + H*", "covered_by": "Ni*, 24 in the cell, or 22.9 a nm²", "face": "δ-Ni₂Si(100)", "about": "Part of a network of reactions for the thermal atomic layer deposition of Ni2Si on itself. The slab was cut from the crystal at rev-vdW-DF2's lattice (a = 5.016, b = 3.715, c = 7.040 Å), and is 6.9 Å thick, with its lowest 44% of atoms held and Ni outermost. In rev-vdW-DF2 it had the lowest surface energy, by only 1 to 3%, of 57 endings of 9 low-index faces that aren't polar, each in its smallest cell, at chemical potentials midway between those of the film's equilibria with its two neighbouring solids. In rev-vdW-DF2's tests of this slab with Cl, CO and an adatom, a finer k-mesh than the energies' moved an energy of adsorption by up to 0.007 eV (0.5%), a wider cell (where the site was the same) by 0.009 eV (0.7%), and more held layers by 0.07 eV (5.0%), where the percentages are of those energies' mean size. The film is taken to be this form of the crystal, though it may grow in another, or be amorphous.", "method": "Plane-wave PAW DFT in our DFT code. rev-vdW-DF2 made the structures and vibrations, from starts that learned potentials proposed, and r²SCAN+rVV10, optB88-vdW and RPBE are single points on those structures. optB88-vdW is close kin to rev-vdW-DF2, so their agreement shows little. RPBE has no dispersion, so it binds large fragments too weakly, to the slab and to each other. A star marks what is adsorbed. Energies are electronic, with no zero-point energy unless they say so. PET-MAD ran with D3 dispersion. The slab is Ni48Si24, with its lowest 32 atoms held, in a cell of 1.05 nm² by 27.5 Å, with a dipole correction. Its k-mesh is 2×2 shifted for structures and 3×3 for energies, which are extrapolated from a Gaussian smearing of 0.2 eV. Each energy had a search for lower electronic states. rev-vdW-DF2's also tested for a magnet, and the other methods have spin only where it found one. In a bond or a structure the slab's atoms are marked (s) and the layer's (l), and z is from the slab's highest atom under the layer alone. Atoms count as bonded within 1.22 times the sum of their covalent radii plus 0.1 Å, and hollows of different stacking aren't told apart. Wavenumbers are with the slab held still, so by the reduced mass the stretch of a bond to one of its atoms is too low, by up to about half where that atom is much the lighter. The layer is held still too, so the stretch of a heavy atom's bond to one of its light atoms can be several times too low. The layer serves as the surface. Its atoms stay near their places in the lowest arrangement found in which all touch the slab, and none of the slab's moves by over about 1.8 Å. Each energy is taken against that layer alone. Whatever the equation names is added to the whole layer. Whether such a layer would form, or last at a process's temperature, isn't tested here. Each reactant and product is at its lowest found, in a cell of its own with the whole layer. But SiH2Cl2* was sought by landing the free molecule, so a lower form may lie behind a barrier. A path may pass through such a form, and the values still count from the given one.", "the_layer_alone_in_rev-vdW-DF2": {"copies_by_their_bonds": {"Ni to 1 Ni": 8, "Ni to 3 Ni and 2 Si": 4, "Ni to 3 Ni": 4, "Ni to 1 Ni and 1 Si": 4, "Ni to 4 Ni and 1 Si": 4}, "contacts_of_bonding_length_between_copies": {"Ni–Ni": 72}}, "search": "The learned potential PET-MAD began 18 scans and 40 guesses with the bonds half made, and refined the lowest. DFT tried 2 of its lowest paths, and a lower one may exist. Moves between sites are taken to be faster than the step.", "known_errors": ["Against 15 barriers of small molecules on Ru, Rh, Ir and NiAl, derived from measurements (three are those of functionals that match molecular beams, one of them RPBE), the mean absolute error was 0.41 eV (46% of the mean size) in rev-vdW-DF2, 0.50 (55%) in r²SCAN+rVV10, 0.35 (39%) in optB88-vdW and 0.16 (18%) in RPBE. On average rev-vdW-DF2 put the 7 from the gas 0.56 eV (77%) too low, the 5 splittings on the surface 0.29 eV (31%) too low and the 3 recombinations 0.28 eV (22%) too high. In rev-vdW-DF2, 29 differences between them of over 0.2 eV (0.87 on average) were 58% off, and 86% had the right sign. So rev-vdW-DF2 missed our pass mark (0.2 eV and 25%, with differences under 50% off and 85% right in sign). RPBE met it. Trends between faces are barely tested. No measured case had a halogen, a precursor or a large ligand, or was on Mo or a silicide.", "That check is of clean faces. Among spectators only two values were checked, water's binding among O on Ru and CO's barrier to burning among O on Rh (with 0.44 of a layer, against the measured 0.5), and the mean absolute error was 0.18 eV (20% of the mean size) in rev-vdW-DF2, 0.33 (37%) in r²SCAN+rVV10, 0.18 (21%) in optB88-vdW and 0.27 (30%) in RPBE. These are too few for a pass.", "A lower arrangement may exist. A fragment that is no step's reactant has seldom had such a start.", "Of 161 random states and tops on covered faces, a search twice as long from another seed found one lower by over 0.1 eV for 29 (18%), by 1.12 eV at most, and only a higher one for 25. It found one for 1 of the 2 that had none.", "In 14 random cases with no spin in the narrower cells, VASP's r²SCAN+rVV10 gave the saddles' heights over their two ends within 0.008 eV of this program's on average (1.0% of their mean size), and 0.04 eV at worst."], "outcome": "The top is a saddle that was converged on DFT's forces, with a negative curvature along its mode. DFT relaxations from its two sides gave the structures before and after it. Those could stop at 0.05 eV/Å, so either may be a shelf and no true minimum. The saddle's mode hardly changes the reacting Si–H distance, so it's mainly another motion, such as a turn, a slide or an approach to the slab.", "top_above_the_reactants_eV": {"covered": {"rev-vdW-DF2": 0.04, "r²SCAN+rVV10": 0.07, "optB88-vdW": 0.05, "RPBE": 0.11, "range": "0.07 eV, of values near zero (0.03 eV without RPBE)"}, "clean": {"rev-vdW-DF2": 0.05, "r²SCAN+rVV10": 0.08, "optB88-vdW": 0.08, "RPBE": 0.08}}, "top_above_the_free_molecule_eV": {"covered": {"rev-vdW-DF2": -0.93, "r²SCAN+rVV10": -1.06, "optB88-vdW": -0.96, "RPBE": 0.07, "range": "1.13 eV, 150% of their mean size (0.13 eV without RPBE)", "signs": "differ, but only by RPBE's"}, "clean": {"rev-vdW-DF2": -1.79, "r²SCAN+rVV10": -2.08, "optB88-vdW": -1.64, "RPBE": -0.94}}, "top_above_the_products_eV": {"covered": {"rev-vdW-DF2": 2.03, "r²SCAN+rVV10": 2.24, "optB88-vdW": 1.82, "RPBE": 1.87, "range": "0.42 eV, 21% of their mean size (0.42 eV without RPBE)"}, "clean": {"rev-vdW-DF2": 0.26, "r²SCAN+rVV10": 0.36, "optB88-vdW": 0.16, "RPBE": 0.15}}, "reaction_energy_eV": {"covered": {"rev-vdW-DF2": -1.99, "r²SCAN+rVV10": -2.17, "optB88-vdW": -1.76, "RPBE": -1.77, "range": "0.41 eV, 21% of their mean size (0.41 eV without RPBE)", "signs": "agree"}, "clean": {"rev-vdW-DF2": -0.21, "r²SCAN+rVV10": -0.29, "optB88-vdW": -0.08, "RPBE": -0.07}}, "rise_of_the_top_from_the_clean_face_eV": {"rev-vdW-DF2": 0.87, "r²SCAN+rVV10": 1.02, "optB88-vdW": 0.69, "RPBE": 1.01, "range": "0.33 eV, 37% of their mean size (0.33 eV without RPBE)", "signs": "agree"}, "rates": {"about": "By transition-state theory, at kT/h over the highest in free energy of the top and the two sides, with no tunnelling, diffusion or count of equivalent paths. Where two fragments meet, a constant is per site, and is to be multiplied by both coverages. The adsorbate's atoms vibrate harmonically on a rigid slab, with imaginary modes and those under 50 cm⁻¹ raised to that, which understates the entropy of what is loosely bound. They leave out the layer's own vibrations and the entropy of its arrangements.", "°C": [200, 300, 400], "forward": {"rev-vdW-DF2_zero_point_change_to_the_top_eV": -0.03, "rev-vdW-DF2_prefactor_over_the_top_at_300_°C_per_s": "1.8e+12", "log10_rate_constant_per_s": {"rev-vdW-DF2": [12.2, 12.2, 12.2], "r²SCAN+rVV10": [11.9, 11.9, 12.0], "optB88-vdW": [12.0, 12.1, 12.1], "RPBE": [11.4, 11.6, 11.7], "range": [0.8, 0.6, 0.5], "range_without_RPBE": [0.3, 0.3, 0.2]}}, "backward": {"rev-vdW-DF2_zero_point_change_to_the_top_eV": 0.06, "rev-vdW-DF2_prefactor_over_the_top_at_300_°C_per_s": "8.6e+12", "log10_rate_constant_per_s": {"rev-vdW-DF2": [-9.3, -5.4, -2.7], "r²SCAN+rVV10": [-11.6, -7.3, -4.3], "optB88-vdW": [-7.0, -3.5, -1.1], "RPBE": [-7.7, -4.1, -1.5], "range": [4.6, 3.8, 3.2], "range_without_RPBE": [4.6, 3.8, 3.2]}}, "from_the_gas": {"about": "Of an ideal gas that is trapped at every collision, and then either leaves or takes this step, on 15 sites a nm².", "collisions_per_site_and_s_at_10_Pa": [8000.0, 7300.0, 6700.0], "log10_chance_per_collision": {"rev-vdW-DF2": [0.0, 0.0, 0.0], "r²SCAN+rVV10": [0.0, 0.0, 0.0], "optB88-vdW": [0.0, 0.0, 0.0], "RPBE": [-5.2, -4.9, -4.6], "range": [5.2, 4.9, 4.6], "range_without_RPBE": [0.0, 0.0, 0.0]}}}, "in_rev-vdW-DF2": {"apart": {"SiH2Cl2*": "Cl to 1 Ni (×2)", "SiHCl2*": "Cl to 1 Ni (×2); Si to 5 Ni; H to 1 Ni", "H*": "H to 3 Ni"}, "along_the_path": {"before": {"eV_against_the_top_on_the_structures_mesh": -0.04, "parting_Si2–H3_Å": 1.48, "bonded": "Cl to 1 Ni (×2)"}, "top": {"eV_against_the_top_on_the_structures_mesh": 0.0, "parting_Si2–H3_Å": 1.51, "bonded": "Cl to 1 Ni (×2)"}, "after": {"eV_against_the_top_on_the_structures_mesh": -1.68, "parting_Si2–H3_Å": 3.96, "bonded": "Cl to 1 Ni (×2); Si to 5 Ni; H to 3 Ni"}}, "at_the_top": {"bonds_to_the_slab_Å": {"Cl1–Ni(l)": [2.34], "Cl5–Ni(l)": [2.32]}, "own_bonds_Å": {"Cl1–Si2": 2.1, "Si2–H3": 1.51, "Si2–H4": 1.49, "Si2–Cl5": 2.09}, "bader_charge_e": -0.01, "bader_charges_e": {"Cl1": -0.71, "Si2": 2.63, "H3": -0.6, "H4": -0.62, "Cl5": -0.71}, "work_function_eV": {"the_layer_alone": 4.95, "with_it": 4.25}, "moment_of_the_cell_μB": {"the_layer_alone": 10.81, "with_it": 10.06}, "wavenumbers_cm-1": "42i 40 54 79 136 144 169 436 485 513 590 747 794 1915 2170", "structure_Å": "Cl1 0.00 0.00 4.61; Si2 -0.72 1.97 4.76; H3 -0.23 2.86 3.64; H4 -0.38 2.38 6.15; Cl5 -2.81 1.89 4.68; Ni(l) -0.11 -0.69 2.38; Ni(l) -2.84 1.78 2.36"}}, "notes": ["SiH2Cl2* is bound differently on the clean face (Si to 2 Ni; H to 1 Ni (×2)), so the two faces' values are of unlike states.", "SiH2Cl2* is taken as it lands from the gas, with no full bond from its Si to the slab. A form with one may be much lower, and may be the one in which it lands on another face.", "The two faces' tops are bound in unlike ways, so their difference includes a change of path."], "doubts": ["Some of these results are doubtful; see the notes after them."], "notes_on_the_results": {"doubts": ["SiH2Cl2* has a moment in r²SCAN+rVV10 that differs from rev-vdW-DF2's by over 2 μB, so that energy may include the slab's own magnetism.", "In rev-vdW-DF2 1 of 5 starts of SiH2Cl2* didn't stay as they were. The lowest of those became SiHCl2* + H*, 1.14 eV below the given state, which may be short-lived.", "On PET-MAD 98 of 112 starts of SiH2Cl2* broke up, so it may split as it lands. Its state is only the lowest that stayed whole.", "On PET-MAD 42 of 112 starts of SiH2Cl2* on the clean face broke up, so it may split as it lands. Its state is only the lowest that stayed whole.", "SiHCl2* has a moment in r²SCAN+rVV10 that differs from rev-vdW-DF2's by over 2 μB, so that energy may include the slab's own magnetism.", "H* has a moment in r²SCAN+rVV10 that differs from rev-vdW-DF2's by over 2 μB, so that energy may include the slab's own magnetism.", "The top has a moment in r²SCAN+rVV10 that differs from rev-vdW-DF2's by over 2 μB, so that energy may include the slab's own magnetism.", "The layer alone has a moment in r²SCAN+rVV10 that differs from rev-vdW-DF2's by over 2 μB, so that energy may include the slab's own magnetism."]}, "run_times": ["a search for a fragment's layers with the learned potential PET-MAD (97 atoms): 2,556 s on 16 vCPUs (AMD EPYC).", "anneals by molecular dynamics, and relaxations with a learned potential, and not DFT (96 atoms): 114 s on one shared H100.", "relaxations with a learned potential, and not DFT (96 atoms): 1 s on one shared H100.", "rev-vdW-DF2 relaxation of a slab in our DFT code, 4 runs (96 atoms): 242 to 462 s each on 16 vCPUs (AMD EPYC).", "rev-vdW-DF2 single point on a slab in our DFT code, with a search for lower electronic states, 3 runs (96 atoms): 281 to 377 s each on 16 vCPUs (AMD EPYC, Intel Xeon).", "a search for a fragment's poses with the learned potential PET-MAD (101 atoms): 1,524 s on 16 vCPUs (Intel Xeon).", "a search for a step's saddles with the learned potential PET-MAD (101 atoms): 2,181 s on 16 vCPUs (AMD EPYC).", "rev-vdW-DF2 search for a saddle and its ends in our DFT code, with the learned potential PET-MAD choosing the steps (101 atoms): 1,870 s on 16 vCPUs (AMD EPYC).", "r²SCAN+rVV10 single point on a slab in our DFT code, with a search for lower electronic states (96 atoms): 3,176 s on 16 vCPUs (Intel Xeon).", "optB88-vdW single point on a slab in our DFT code, with a search for lower electronic states (96 atoms): 814 s on 16 vCPUs (Intel Xeon).", "RPBE single point on a slab in our DFT code, with a search for lower electronic states (96 atoms): 301 s on 16 vCPUs (Intel Xeon).", "rev-vdW-DF2 single point on a slab in our DFT code, with a search for lower electronic states (101 atoms): 156 s on 32 vCPUs (AMD EPYC).", "r²SCAN+rVV10 single point on a slab in our DFT code, with a search for lower electronic states (101 atoms): 557 s on 32 vCPUs (AMD EPYC).", "optB88-vdW single point on a slab in our DFT code, with a search for lower electronic states (101 atoms): 224 s on 32 vCPUs (AMD EPYC).", "RPBE single point on a slab in our DFT code, with a search for lower electronic states (101 atoms): 196 s on 32 vCPUs (AMD EPYC).", "rev-vdW-DF2 force constants of an adsorbate by finite differences in our DFT code (101 atoms): 981 s on 16 vCPUs (AMD EPYC)."]}